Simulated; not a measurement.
{"formula": "Pd3AuSn2", "space_group": "P-3m1", "property": "Mössbauer parameters", "of": {"nucleus": "197Au"}, "method": {"name": "r²SCAN", "program": "dft", "known_error": "Those of linear gold(I) were 11 to 38% too small, and those of square-planar gold(III) up to 1.9 mm/s off, most of all where the measured one is near zero."}, "notes": ["Spin–orbit coupling is left out, which can move the gradients at and beside Au and Sn. In our tests it moved some heavy elements' by next to nothing, and Bi's in Bi₂Se₃ by over half."], "structure": {"cell": {"a": 4.575, "c": 5.736}, "sites": [["Pd", "1a", 0, 0, 0], ["Pd", "2d", "1/3", "2/3", 0.2827], ["Au", "1b", 0, 0, 0.5], ["Sn", "2d", "1/3", "2/3", 0.7873]], "relaxed_in": "r²SCAN", "starting_structure": "a calculated one from the Materials Project"}, "values": {"sites": {"Au": {"isomer_shift_mm_per_s": null, "quadrupole_splitting_mm_per_s": -0.85, "Vzz_1e21_V_per_m2": -7.97, "asymmetry": 0, "Vzz_axis": "along c (towards a neighbouring Pd)"}}}, "ground_state": {"method": "r²SCAN", "program": "dft", "energy_above_hull_meV_per_atom": 46, "magnetic_order": "none"}, "notes_on_the_results": {"notes": ["The parameters are for atoms at rest. Velocities are for the γ ray of 77.3 keV. The splitting has the sign of eQVzz, for the ground level's tabulated quadrupole moment Q of +547 mb (Stone, IAEA, INDC(NDS)-0833, 2021).", "At Au the isomer shift comes out as −0.31 mm/s.", "By Löwdin's projections in the DFT code, Au's d orbitals hold 9.71 electrons, and dxy + dx²−y² − (dxz + dyz)/2 − dz² is 0.00, with z along the axis of Vzz. These counts move charge from anions to cations, so they compare only between sites with like neighbours, and to about 0.03 electron. A positive imbalance makes Vzz more positive, but uneven p orbitals, which aren't counted, often outweigh it.", "The isomer shift is against a source in Pt, from the density at the nucleus by a straight line that is fitted to the measured shifts of 12 sites. It misses those by nearly a fifth of their range, so the shift isn't given as a value."]}, "run_times": {"this_property": ["r²SCAN single point with electric field gradients (6 atoms, 3,888 k-points): 59 s on 4 vCPUs (Intel Xeon).", "r²SCAN single point with electric field gradients on a coarser k-mesh as a check (6 atoms, 2,112 k-points): 75 s on 4 vCPUs (Intel Xeon).", "r²SCAN single point (6 atoms, 972 k-points): 36 s on 4 vCPUs (AMD EPYC).", "Together these used 11 vCPU-minutes."]}}